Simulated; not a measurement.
{"formula": "CuPdO2", "space_group": "Pmmm", "property": "altermagnetism and spin splitting", "method": {"name": "r²SCAN+U (U = 3 eV on Cu)", "program": "dft", "known_error": "Its classing of a given order agreed with a second analysis for all 137 antiferromagnets in our tests, so it is as sure as the calculated order and structure."}, "notes": ["These values belong to the calculated collinear order, which may well not be the real one, and another order would have others.", "The remaining notes are on the crystal's structure and ground state.", "r²SCAN+U can choose the wrong magnetic order, or give one to a crystal that really has none."], "caution": "The crystal's structure or ground state is in some doubt; see the notes after the results.", "structure": {"cell": {"a": 2.956, "b": 3.015, "c": 5.253}, "sites": [["Cu", "1a", 0, 0, 0], ["Pd", "1h", 0.5, 0.5, 0.5], ["O", "2s", 0.5, 0, 0.2409]], "relaxed_in": "r²SCAN+U (U = 3 eV on Cu)", "starting_structure": "a calculated one from the Open Quantum Materials Database"}, "values": {"is_altermagnet": false, "largest_spin_moment_within_a_sphere_μB": 0.57}, "ground_state": {"method": "r²SCAN+U", "program": "dft", "energy_above_hull_meV_per_atom": 60, "magnetic_order": "antiferromagnetic"}, "notes_on_the_results": {"notes": ["In the calculated order, spins are opposed in all of the Cu–Cu pairs at 2.96 Å and in all at 3.01 Å. The real crystal's pattern can be another.", "It isn't an altermagnet, since a translation takes one spin's atoms to the other's, which makes the two spins' bands the same at every k-point. None of the orders that were searched is one.", "The remaining notes are on the crystal's structure and ground state.", "The crystal lies 60 meV per atom above another structure of this formula, one from the Materials Project in space group Pmna.", "The crystal comes out as a metal with its U, which suits insulators: a U favours moments, and an order of charges or orbitals that would open a gap can be missed."]}}